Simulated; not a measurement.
{"formula": "Fe4CoGa", "space_group": "P4/mmm", "property": "orbital make-up of the electronic states", "method": {"name": "r²SCAN, with Löwdin's projections of the states", "program": "our DFT code", "known_error": "In our tests on 61 crystals, our DFT code and VASP agreed within 0.05 eV on a centre and 1 point on a share nine times in ten, but another choice of orbitals often changes a share by 10 to 60% of itself, and typically moves a centre by 0.1 eV, or by 0.3 for an early metal's d and 0.7 for a metal's p."}, "notes": ["Our DFT code projects the states on free atoms' orbitals, made orthogonal by Löwdin's method, and our own script averages over energy, so counts and shares are approximate.", "A shell's centre is the mean energy of the middle 80% of its filled states, over all its element's atoms, and its marks are the means around their 10% and 90% points. Its count includes its share of the bonds, so a formally empty shell has one too.", "Energies are from the Fermi level, and states are counted down to −12 eV, or −17 for Ga 4s and Ga 4p. A shell may have gaps between its marks, so its centre is a mean and needn't be a level. Weight in a distant band can pull a mark far out, and the centre too.", "Densities of states are of both spins, and are converged to about 5%, except beside narrow peaks and in dips. Those at the Fermi level are averaged over about 0.1 eV, so beside a steep edge they take in its tail.", "The rest of the states lies in shells that aren't named, such as most elements' outer s, or in no orbital, as between the atoms. Most metals' empty p shells aren't projected on, so their neighbours' counts and shares take in part of that weight.", "The remaining notes are on the crystal's structure and ground state.", "r²SCAN puts the magnetic metals Cr, Fe and Co too low in energy beside many of their compounds, so one that has been made can seem unstable, most of all where that element is among its competing phases.", "r²SCAN can give a metal moments that are too large, or that the real one lacks, and can choose the wrong order."], "values": {"filled_shells": {"Fe 3d": {"electrons_per_atom": 6.8, "centre_eV": -2.76, "lower_mark_eV": -4.8, "upper_mark_eV": -1.0}, "Co 3d": {"electrons_per_atom": 7.7, "centre_eV": -2.76, "lower_mark_eV": -4.7, "upper_mark_eV": -1.2}, "Ga 4s": {"electrons_per_atom": 1.2, "centre_eV": -7.73, "lower_mark_eV": -10.6, "upper_mark_eV": -3.4}, "Ga 4p": {"electrons_per_atom": 2.7, "centre_eV": -4.22, "lower_mark_eV": -8.3, "upper_mark_eV": -1.2}}, "states_at_the_fermi_level_per_eV_per_atom": 0.54, "mean_states_per_eV_per_atom_in_ranges_from_the_fermi_level": {"−1.5 to 0 eV": 0.82, "−0.3 to 0 eV": 0.61, "0 to 0.3 eV": 0.5, "0 to 1.5 eV": 0.7}, "shares_at_the_fermi_level_percent": {"Fe 3d": 69, "Co 3d": 11, "Ga 4p": 6, "Ga 4s": 1, "the rest": 13}, "states_at_the_fermi_level_per_eV_per_atom_of_its_element": {"Fe 3d": 0.55, "Co 3d": 0.37, "Ga 4s": 0.039, "Ga 4p": 0.19}}, "structure": {"cell": {"a": 2.957, "c": 8.177}, "sites": [["Fe", "2g", 0, 0, 0.3301], ["Fe", "2h", 0.5, 0.5, 0.1653], ["Co", "1a", 0, 0, 0], ["Ga", "1d", 0.5, 0.5, 0.5]], "relaxed_in": "r²SCAN", "starting_structure": "a calculated one from the Alexandria database"}, "ground_state": {"method": "r²SCAN", "program": "our DFT code", "energy_above_hull_meV_per_atom": 80, "magnetic_order": "ferromagnetic"}, "notes_on_the_results": {"notes": ["Within 1.5 eV of the Fermi level the density of states, per eV and atom and averaged over about 0.1 eV, is highest (1.63) at the lower end of that range. Within 1.5 eV of the Fermi level it is lowest (0.42) at +0.75 eV."]}, "run_times": {"this_property": ["Our DFT code, r²SCAN single point with density of states (6 atoms, 720 k-points, 3,872-point k-mesh for the density of states, spin-polarised): 27 s on 16 vCPUs (AMD EPYC)."]}}